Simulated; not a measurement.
{"formula": "Cs3CeY3Se8", "space_group": "R-3m", "property": "band gap", "method": {"name": "HSE06, without phonons or spin–orbit coupling, but for the values that name the coupling", "program": "dft", "known_error": "In our three tests on gaps that end in an empty f level, HSE06 without spin–orbit coupling lay 0 to 1.1 eV above the measured optical gap."}, "notes": ["The change that spin–orbit coupling makes to the gap is from HSE06 made self-consistent with it.", "Coordinates of k are in the reciprocal axes of the conventional cell.", "The remaining notes are on the crystal's structure and ground state.", "r²SCAN leaves the 4f electron of trivalent Ce at the Fermi level, which can make an insulator a metal. A partly filled 4f shell has several states in r²SCAN, and a calculation can end in one that is up to 0.1 eV per atom above the lowest."], "caution": "The crystal's structure or ground state is in some doubt; see the notes after the results.", "structure": {"cell": {"a": 8.359, "c": 25.284}, "sites": [["Cs", "9d", 0.5, 0, 0.5], ["Ce", "3a", 0, 0, 0], ["Y", "9e", 0.5, 0, 0], ["Se", "6c", 0, 0, 0.2716], ["Se", "18h", 0.1663, 0.8337, 0.0616]], "relaxed_in": "r²SCAN+rVV10", "starting_structure": "a calculated one from the Alexandria database"}, "values": {"band_gap_eV": 1.97, "gap_type": "indirect", "valence_top_at": "Γ", "conduction_bottom_at": "zone-boundary point k = (0, 0, 1.5)", "least_direct_gap_eV": 2.02, "least_direct_gap_at": "zone-boundary point k = (0, 0, 1.5)", "band_gap_with_spin_orbit_eV": 1.76, "conduction_bottom_with_spin_orbit_at": "zone-boundary point k = (0, 0.5, 1)", "least_direct_gap_with_spin_orbit_eV": 1.84}, "ground_state": {"method": "r²SCAN+rVV10", "program": "dft", "energy_above_hull_meV_per_atom": 16, "band_gap_eV": 1.08, "magnetic_order": "none"}, "notes_on_the_results": {"notes": ["The remaining notes are on the crystal's structure and ground state.", "Its Ce comes out tetravalent, with no moment, which is doubtful in a compound without N, O, F or Cl: in our tests Ce was trivalent in all 30 such compounds that had a gap and a measured structure, though most of their formulas ask for that. So the real crystal, if it exists, may have moments on Ce, and then a narrower gap or none, whatever the method's usual error."]}, "run_times": {"this_property": ["HSE06 single point with band energies (15 atoms, 50 k-points, bands at 2 k-points): 2.0 min on 32 vCPUs (Intel Xeon).", "HSE06 single point with band energies (15 atoms, 16 k-points, bands at 2 k-points): 93 s on 16 vCPUs (Intel Xeon).", "r²SCAN+SOC single point with band energies (15 atoms, 16 k-points, with a search for the band edges over many further k-points): 15 s on 16 vCPUs (Intel Xeon).", "HSE06+SOC single point with band energies (15 atoms, 16 k-points, bands at 1 k-point): 5.0 min on 32 vCPUs (Intel Xeon).", "r²SCAN single point, 2 runs (15 atoms): 16 s (25 k-points) and 32 s (108 k-points) on 4 vCPUs (Intel Xeon).", "r²SCAN single point with band energies (15 atoms, 25 k-points, bands at 29 k-points): 9 s on 16 vCPUs (Intel Xeon).", "r²SCAN single point with band energies (15 atoms, 25 k-points, bands at 6 k-points): 16 s on 4 vCPUs (Intel Xeon).", "Together these used 4.3 vCPU-hours."]}}